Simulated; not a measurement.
{"formula": "GdB6", "space_group": "Pm-3m", "property": "the elastic constants, and the bulk, shear and Young's moduli", "method": {"name": "small strains, starting from the crystal as relaxed in rev-vdW-DF2", "program": "VASP 6.6.1", "run_in": "rev-vdW-DF2", "as_run": ["VASP strained the relaxed crystal, in rev-vdW-DF2."], "in_general": "The cell is strained slightly along each independent direction, its atoms are relaxed, and the elastic constants are read from the stresses, in the ground state's own method and magnetic order. The moduli are Hill's means for a dense polycrystal at 0 K. They say how a perfect crystal gives at first, and nothing of when it yields or breaks. Our DFT code, VASP or ABINIT gives the forces and stresses, and our own scripts fit the constants to them. Outside our DFT code they also relax the atoms, and they correct VASP's stress for its cutoff."}, "notes": ["VASP strained the relaxed crystal, in rev-vdW-DF2."], "caution": "Some of these results are doubtful; see the notes after them.", "structure": {"cell": {"a": 4.104}, "sites": [["Gd", "1a", 0, 0, 0], ["B", "6f", 0.1988, 0.5, 0.5]], "relaxed_in": "rev-vdW-DF2", "starting_structure": "a measured one from the Crystallography Open Database"}, "values": {"bulk_modulus_in_GPa": 171, "shear_modulus_in_GPa": 97, "Young's_modulus_in_GPa": 246}, "notes_on_the_results": {"notes": ["Elastic constants in GPa (atoms relaxed under strains of about 2%, averaged over magnetic domains): C₁₁ = 466, C₁₂ = 22.8, C₄₄ = 52.1.", "A polycrystal, by Hill's mean: bulk modulus 171 GPa, shear modulus 97.5 GPa, Young's modulus 246 GPa, Poisson's ratio 0.26. The crystal is so anisotropic that the mean is only a rough guide, since Reuss's and Voigt's bounds put the shear modulus between 75.0 and 120 GPa."]}, "run_times": {"this_calculation": ["The learned potential PET-OMat, finite-difference Hessian to precondition DFT's relaxation, 5 runs (14 atoms): 9 to 10 s each on 4 vCPUs (AMD EPYC), summing to 46 s.", "VASP, rev-vdW-DF2 relaxation in a fixed cell for the elastic constants, 5 runs (14 atoms, 1,400 k-points, spin-polarised): from 7.5 min (2 steps) to 31 min (3 steps) on 16 vCPUs, summing to 1.7 h.", "Together these used 28 vCPU-hours."]}}